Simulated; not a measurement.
{"formula": "ZrS4Cl6", "space_group": "P-1", "property": "spin–orbit splittings at the band edges", "method": {"name": "r²SCAN with spin–orbit coupling", "program": "dft", "known_error": "In our tests on 11 semiconductors with no atom heavier than tellurium, r²SCAN's split-off energies were typically 5% under the measured ones (in Carrier and Wei, arXiv:cond-mat/0403409), while its gaps are usually too narrow, and its spin splittings have had only one test against measurement (Sakano et al., arXiv:1205.3005)."}, "notes": ["The bands, and so the gap, were made self-consistent with spin–orbit coupling, with no atom moved.", "The crystal has an inversion, which with time reversal keeps every level twofold, so no band's spins are split.", "Coordinates of k are in the reciprocal axes of the conventional cell."], "caution": "The crystal's structure or ground state is in some doubt; see the notes after the results.", "values": {"r²SCAN_gap_without_the_coupling_eV": 1.57, "r²SCAN_gap_with_the_coupling_eV": 1.57, "valence_top_at": "near k = (0.21, 0.25, 0.58)", "conduction_bottom_at": "zone-boundary point k = (0.5, 0.5, 0)", "valence_spin_splitting_meV": 0, "valence_spin_splitting_coefficient_α_eV_Å": 0, "conduction_spin_splitting_meV": 0, "conduction_spin_splitting_coefficient_α_eV_Å": 0}, "structure": {"cell": {"a": 6.996, "b": 7.045, "c": 7.594, "alpha": 61.96, "beta": 67.53, "gamma": 60.32}, "sites": [["Zr", "1a", 0, 0, 0], ["S", "2i", 0.3424, 0.433, 0.6802], ["S", "2i", 0.3904, 0.7344, 0.4991], ["Cl", "2i", 0.028, 0.1714, 0.2073], ["Cl", "2i", 0.1354, 0.6111, 0.2478], ["Cl", "2i", 0.3981, 0.9427, 0.8275]], "relaxed_in": "r²SCAN+rVV10", "starting_structure": "a calculated one from the Open Quantum Materials Database"}, "ground_state": {"method": "r²SCAN+rVV10", "program": "dft", "energy_above_hull_meV_per_atom": 1, "magnetic_order": "none"}, "notes_on_the_results": {"notes": ["Without the coupling, neither edge is a threefold level that lies clear of the other bands, so no split-off energy is given.", "The remaining notes are on the crystal's structure and ground state.", "In our tests on crystals of molecules, so narrow a gap in r²SCAN+rVV10 was typically 25 to 40% narrower than HSE06's."]}, "run_times": {"this_property": ["r²SCAN single point (11 atoms, 48 k-points): 13 s on 4 vCPUs (Intel Xeon).", "r²SCAN single point (11 atoms, 180 k-points): 10 s on 16 vCPUs (Intel Xeon).", "r²SCAN single point with band energies (11 atoms, 48 k-points, bands at 125 k-points): 14 s on 16 vCPUs (Intel Xeon).", "r²SCAN single point with band energies, 2 runs (11 atoms, 48 k-points): 13 s (bands at 15 k-points) and 17 s (bands at 39 k-points) on 4 vCPUs (Intel Xeon).", "r²SCAN+SOC single point with band energies (11 atoms, 48 k-points, with a search for the band edges over many further k-points): 22 s on 16 vCPUs (Intel Xeon).", "Together these used 15 vCPU-minutes."]}}